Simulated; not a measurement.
{"formula": "Co2PtS4", "space_group": "Fd-3m", "property": "band gap", "method": {"name": "HSE06, without phonons or spin–orbit coupling, but for the values that name the coupling", "program": "dft", "known_error": "In our tests HSE06 closed several narrow gaps, of up to 0.3 eV, and an optical one of 0.75 eV. A zero can also be false where the real crystal has a lower symmetry."}, "notes": ["The calculation keeps the crystal's symmetry, so it could miss a gap that needs orbitals or charges to order, or atoms to pair."], "structure": {"origin_choice": 2, "cell": {"a": 9.507}, "sites": [["Co", "16c", 0, 0, 0], ["Pt", "8b", 0.375, 0.375, 0.375], ["S", "32e", 0.2356, 0.2356, 0.2356]], "relaxed_in": "r²SCAN", "starting_structure": "a guess, made by putting other elements into another crystal's structure, and relaxing or resizing it with learned potentials"}, "values": {"band_gap_eV": 0.0, "band_gap_with_spin_orbit_eV": 0.0}, "ground_state": {"method": "r²SCAN", "program": "dft", "energy_above_hull_meV_per_atom": 73, "band_gap_eV": 0.0, "band_gap_with_spin_orbit_eV": 0.0, "magnetic_order": "none"}, "notes_on_the_results": {"notes": ["When HSE06 is made self-consistent with spin–orbit coupling, there is still no gap."]}, "run_times": {"this_property": ["HSE06 single point with band energies (14 atoms, 4×4×4 k-mesh, bands at 4 k-points): 92 s on 16 vCPUs (AMD EPYC).", "HSE06 single point (14 atoms, 4×4×4 k-mesh): 35 s on 16 vCPUs (AMD EPYC).", "r²SCAN+SOC single point with band energies (14 atoms, 5×5×5 k-mesh, with a search for the band edges over many further k-points): 11 s on 16 vCPUs (AMD EPYC).", "HSE06+SOC single point with band energies (14 atoms, 4×4×4 k-mesh, bands at 2 k-points): 4.0 min on 32 vCPUs (AMD EPYC).", "Together these used 2.7 vCPU-hours."]}}